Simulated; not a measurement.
{"formula": "IrS2", "space_group": "P-1", "property": "band gap", "method": {"name": "HSE06, without phonons or spin–orbit coupling, but for the values that name the coupling", "program": "dft", "known_error": "In our tests on nine compounds of Pd, Pt or Ir without moments, none an oxide, fluoride or chloride, HSE06 missed the measured gap by 0.3 eV on average, either way."}, "notes": ["In our tests on eight semiconductors of Ru or Ir, HSE06's gaps were 0.3 eV wider than measured on average, and r²SCAN's were the nearer in six.", "HSE06's band edges were sought on its k-mesh, at points where the ground state's bands lie at or near their edges, and where its own levels pointed to a narrower gap. So a place that symmetry doesn't fix is usually taken from those bands, and is only rough.", "The change that spin–orbit coupling makes to the gap is from HSE06 made self-consistent with it.", "Coordinates of k are in the reciprocal axes of the conventional cell.", "The remaining notes are on the crystal's structure and ground state.", "The ground state's two gaps alone don't show whether spin–orbit coupling has inverted the bands."], "caution": "The crystal's structure or ground state is in some doubt; see the notes after the results.", "structure": {"cell": {"a": 3.57, "b": 5.738, "c": 6.081, "alpha": 116.24, "beta": 102.2, "gamma": 96.04}, "sites": [["Ir", "2i", 0.1916, 0.2172, 0.4877], ["S", "2i", 0.1694, 0.4821, 0.2775], ["S", "2i", 0.4321, 0.0477, 0.7631]], "relaxed_in": "r²SCAN+rVV10", "starting_structure": "a calculated one from the Open Quantum Materials Database"}, "values": {"band_gap_eV": 0.6, "gap_type": "indirect", "valence_top_at": "near k = (0.02, −0.18, 0.17)", "conduction_bottom_at": "zone-boundary point k = (0.5, −0.5, 0)", "least_direct_gap_eV": 1.05, "least_direct_gap_at": "near k = (0.17, −0.1, 0.44)", "band_gap_with_spin_orbit_eV": 0.61, "least_direct_gap_with_spin_orbit_eV": 1.07}, "measured": ["Measured on IrS2 (Pnma): optical gap 0.9 eV (298 K).", "Measured on IrS2 (Pnma): optical gap 0.9 eV (300 K, direct).", "Measured on IrS2 (orthorhombic, Pnma): optical gap 0.9 eV (polycrystal, p-type)."], "ground_state": {"method": "r²SCAN+rVV10", "program": "dft", "energy_above_hull_meV_per_atom": 111, "band_gap_eV": 0.0, "band_gap_with_spin_orbit_eV": 0.06, "magnetic_order": "none"}, "notes_on_the_results": {"notes": ["The structure was relaxed as a metal's, since r²SCAN+rVV10 leaves it no gap.", "The remaining notes are on the crystal's structure and ground state.", "The crystal lies 111 meV per atom above another structure of this formula, a measured one (COD 1538595) in space group Pnma.", "The ground state's bands, in r²SCAN+rVV10, touch or overlap only slightly, and that functional can close a real gap."]}, "run_times": {"this_property": ["HSE06 single point with band energies, 2 runs (6 atoms): 27 s (180 k-points, bands at 9 k-points) and 27 s (112 k-points, bands at 7 k-points) on 16 vCPUs (Intel Xeon).", "HSE06 single point, 2 runs (6 atoms): 9 s (112 k-points) and 22 s (180 k-points) on 16 vCPUs (Intel Xeon).", "HSE06+SOC single point with band energies (6 atoms, 112 k-points, bands at 4 k-points): 3.4 min on 16 vCPUs (Intel Xeon).", "Together these used 77 vCPU-minutes."]}}